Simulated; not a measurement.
{"formula": "Ca2ZnCrN4", "space_group": "Pmn2_1", "property": "relaxed structure and formation energy", "method": {"name": "r²SCAN", "program": "dft", "known_error": "On compounds other than oxides and halides in our tests, it missed measured formation enthalpies by 0.06 eV per atom and volumes by 1.6% on average. Its competing phases and elements may have used any of our builds. Put on one zero, their energies agreed within 0.13 meV per atom in nine of ten, but about one magnetic run in fifty ended in another state."}, "notes": ["A learned potential took the relaxation's first steps, and DFT finished it. No distortion of lower symmetry was looked for, except any that an order of spins or orbitals brings, so the crystal may be unstable against one.", "The hull is built from a list of measured and predicted phases of these elements, in the same method. Most of those were relaxed by a learned potential and then loosely by DFT, which in a few left the potential's cell as it was.", "In our tests the cohesive energies of 22 transition metals missed by 0.4 eV per atom on average, and a compound carries its elements' errors in proportion.", "A label such as N1 counts that element's sites, in the structure's order.", "Our list of phases has no other structure of this formula, so none was compared.", "The gap in r²SCAN is typically 20 to 30% too narrow, by our tests."], "caution": "Some of these results are doubtful; see the notes after them.", "values": {"formation_energy_eV_per_atom": -0.832, "energy_above_hull_meV_per_atom": 48, "cohesive_energy_eV_per_atom": 4.37, "band_gap_eV": 1.18, "gap_is_direct": false, "least_direct_gap_eV": 1.34, "density_g_per_cm3": 3.98, "volume_Å3_per_atom": 13.22, "magnetic_order": "none", "dimensions_of_bonding": 3, "is_polar": true, "nearest_neighbours_Å": {"Cr–N": 1.72, "Zn–N": 2.0, "Ca–N": 2.35}, "neighbours": {"Ca": "6 N at 2.35 to 2.63 Å [1 more N at 3.17 Å]", "Zn": "4 N (1 at 2.00, 2 at 2.01 and 1 at 2.07 Å) [ZnN₄, with angles of 90, 103, 108 and 135°]", "Cr": "4 N (1 at 1.72, 1 at 1.73 and 2 at 1.74 Å) [CrN₄ tetrahedron, angles 104 to 116°]", "N1": "1 Cr at 1.73 Å, 1 Zn at 2.07 Å (Cr–N–Zn 164°) and 4 Ca (2 at 2.45 and 2 at 2.63 Å)", "N2": "1 Cr at 1.72 Å, 1 Zn at 2.00 Å (Cr–N–Zn 177°) and 4 Ca at 2.53 Å", "N3": "1 Cr at 1.74 Å, 1 Zn at 2.01 Å (Cr–N–Zn 125°) and 2 Ca at 2.35 and 2.62 Å"}, "shortest_distances_of_other_pairs_Å": {"Ca–Cr": 2.99, "Ca–Zn": 3.1, "Ca–Ca": 3.3, "Zn–Cr": 3.33}, "lowest_mixture_of_other_formulas": [{"formula": "Ca2CrN3", "space_group": "P-1", "share_of_atoms": 0.643, "formation_energy_eV_per_atom": -1.155}, {"formula": "CaZn2N2", "space_group": "P-3m1", "share_of_atoms": 0.179, "formation_energy_eV_per_atom": -0.546, "structure_is_from": "the Materials Project"}, {"formula": "Zn3CrN4", "space_group": "Pmn2_1", "share_of_atoms": 0.143, "formation_energy_eV_per_atom": -0.272, "structure_is_from": "Alexandria"}, {"formula": "N2", "space_group": "Pa-3", "share_of_atoms": 0.036, "formation_energy_eV_per_atom": -0.016, "structure_is_from": "the Materials Project"}], "energy_above_that_mixture_meV_per_atom": 48}, "structure": {"cell": {"a": 6.658, "b": 5.703, "c": 5.57}, "sites": [["Ca", "4b", 0.2474, 0.2279, 0], ["Zn", "2a", 0, 0.7674, 0.0194], ["Cr", "2a", 0, 0.2055, 0.5236], ["N", "2a", 0, 0.0414, 0.2633], ["N", "2a", 0, 0.9977, 0.7478], ["N", "4b", 0.2215, 0.3647, 0.5513]], "relaxed_in": "r²SCAN", "before_relaxation": {"source": "a calculated one from the Alexandria database", "space_group": "Pmn2_1", "cell": {"a": 6.727, "b": 5.738, "c": 5.634}, "sites": [["Ca", "4b", 0.247, 0.2273, 0], ["Zn", "2a", 0, 0.7662, 0.0229], ["Cr", "2a", 0, 0.2064, 0.5273], ["N", "2a", 0, 0.0471, 0.263], ["N", "2a", 0, 0.9936, 0.7476], ["N", "4b", 0.2213, 0.3667, 0.5594]]}}, "notes_on_the_results": {"notes": ["In a separate calculation of its elastic constants at 0 K, a strain lowered the structure's energy, so it came out mechanically unstable. These values are for it undistorted.", "Through its 6 N, Ca shares edges with 4 Ca, 2 Zn and 2 Cr, and corners with 6 Ca (Ca–N–Ca 114 to 179°), 2 Zn and 2 Cr. Through its 4 N, Zn shares edges with 4 Ca, and corners with 4 Ca and 4 Cr. Through its 4 N, Cr shares edges with 4 Ca, and corners with 4 Ca and 4 Zn.", "The formation energy is relative to fcc Ca, hcp Zn, antiferromagnetic bcc Cr and N₂ molecules.", "No moments survive from a start with parallel spins.", "The band gap is indirect, from Γ to the zone-boundary point k = (0, 0.5, 0). The least direct gap lies at a point near k = (0, 0.16, 0). Here k is in the reciprocal axes of the conventional cell."]}, "run_times": {"relaxation_and_ground_state": ["The learned potential PET-OMat, first guess at the structure, which DFT may not use (16 atoms): 7 s on 4 vCPUs (Intel Xeon).", "r²SCAN single point, 2 runs (16 atoms): 23 s (48 k-points, spin-polarised) and 24 s (200 k-points) on 4 vCPUs (AMD EPYC).", "r²SCAN relaxation (16 atoms, 48 k-points, 6 steps): 23 s on 4 vCPUs (AMD EPYC).", "r²SCAN single point with band energies (16 atoms, 48 k-points, bands at 75 k-points): 15 s on 16 vCPUs (AMD EPYC).", "r²SCAN single point with band energies, 3 runs (16 atoms, 48 k-points): from 15 s (bands at 12 k-points) to 18 s (bands at 21 k-points) on 4 vCPUs (AMD EPYC), summing to 49 s.", "Together these used 12 vCPU-minutes."]}}